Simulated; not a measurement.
{"formula": "FeSe2", "space_group": "Pnnm", "property": "Bader charges", "method": {"name": "r²SCAN, with Bader's analysis of the density", "program": "our DFT code", "known_error": "In our tests on over 100 crystals, our DFT code's and VASP's mean charges of an element differed by 0.01 e in the median, and by about 0.3 e at most, in perchlorates, where our DFT code's match a calculation with all the electrons."}, "notes": ["A Bader charge is not an oxidation state: in a salt it's usually smaller, and in an alloy it also counts how the atoms share the space.", "Our own script averages the atoms' charges, and gives any maximum of the density on a bond between two like atoms of a non-metal or metalloid to those atoms."], "values": {"mean_charges_e": {"Fe": 0.63, "Se": -0.31}, "mean_basin_volumes_Å3": {"Fe": 10.3, "Se": 19.5}}, "structure": {"cell": {"a": 4.783, "b": 5.759, "c": 3.583}, "sites": [["Fe", "2a", 0, 0, 0], ["Se", "4g", 0.2134, 0.3697, 0]], "relaxed_in": "r²SCAN", "starting_structure": "a measured one from the Crystallography Open Database"}, "ground_state": {"method": "r²SCAN", "program": "our DFT code", "energy_above_hull_meV_per_atom": 21, "magnetic_order": "none"}, "notes_on_the_results": {"notes": ["The remaining notes are on the crystal's structure and ground state.", "At its size, the gap in r²SCAN is typically 20 to 40% too narrow, by our tests, and can be under half the real one."]}, "run_times": {"this_property": ["Our DFT code, r²SCAN single point with Bader charges (6 atoms, 400 k-points): 25 s on 4 vCPUs (AMD EPYC)."]}}